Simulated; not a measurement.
{"formula": "BaCaAu2", "space_group": "Amm2", "property": "orbital make-up of the electronic states", "method": {"name": "r²SCAN, with Löwdin's projections of the states", "program": "our DFT code", "known_error": "In our tests on 61 crystals, our DFT code and VASP agreed within 0.05 eV on a centre and 1 point on a share nine times in ten, but another choice of orbitals often changes a share by 10 to 60% of itself, and typically moves a centre by 0.1 eV, or by 0.3 for an early metal's d and 0.7 for a metal's p."}, "notes": ["Our DFT code projects the states on free atoms' orbitals, made orthogonal by Löwdin's method, and our own script averages over energy, so counts and shares are approximate.", "A shell's centre is the mean energy of the middle 80% of its filled states, over all its element's atoms, and its marks are the means around their 10% and 90% points. Its count includes its share of the bonds, so a formally empty shell has one too.", "Energies are from the Fermi level, and states are counted down to −12 eV, or −17 for Ba 5p. A shell may have gaps between its marks, so its centre is a mean and needn't be a level. Weight in a distant band can pull a mark far out, and the centre too.", "Densities of states are of both spins, and are converged to about 5%, except beside narrow peaks and in dips. Those at the Fermi level are averaged over about 0.1 eV, so beside a steep edge they take in its tail.", "The empty d shells of Ba and Ca are projected on for the shares, and not for the counts.", "The d shells of Ba and Ca are wide enough to take in part of the neighbours' states, so their weight at the Fermi level can be too high.", "These states are calculated without spin–orbit coupling, which would split Au 5d and Ba 5p."], "caution": "Some of these results are doubtful; see the notes after them.", "structure": {"cell": {"a": 4.757, "b": 4.248, "c": 11.723}, "sites": [["Ba", "2a", 0, 0, 0], ["Ca", "2b", 0.5, 0, 0.2745], ["Au", "2a", 0, 0, 0.7237], ["Au", "2b", 0.5, 0, 0.5714]], "relaxed_in": "r²SCAN", "starting_structure": "a calculated one from the Alexandria database"}, "values": {"filled_shells": {"Ba 5p": {"electrons_per_atom": 6.0, "centre_eV": -14.06, "lower_mark_eV": -14.2, "upper_mark_eV": -13.7}, "Au 5d": {"electrons_per_atom": 9.8, "centre_eV": -4.72, "lower_mark_eV": -5.5, "upper_mark_eV": -3.9}}, "states_at_the_fermi_level_per_eV_per_atom": 0.65, "mean_states_per_eV_per_atom_in_ranges_from_the_fermi_level": {"−1.5 to 0 eV": 0.33, "−0.3 to 0 eV": 0.49, "0 to 0.3 eV": 0.69, "0 to 1.5 eV": 0.8}, "shares_at_the_fermi_level_percent": {"Ba 5d": 36, "Ca 3d": 20, "Au 5d": 3, "the rest": 41}, "states_at_the_fermi_level_per_eV_per_atom_of_its_element": {"Ba 5d": 0.93, "Ca 3d": 0.52, "Au 5d": 0.039}}, "ground_state": {"method": "r²SCAN", "program": "our DFT code", "energy_above_hull_meV_per_atom": 47, "magnetic_order": "none"}, "notes_on_the_results": {"notes": ["Within 1.5 eV of the Fermi level the density of states, per eV and atom and averaged over about 0.1 eV, is highest (1.05) at +1.00 eV. Within 1.5 eV of the Fermi level it is lowest (0.090) at the lower end of that range.", "The rest of the states lies in shells that aren't named, such as most elements' outer s, or in no orbital, as between the atoms. At the Fermi level it is so large that the named shells are a poor description. Most metals' empty p shells aren't projected on, so their neighbours' counts and shares take in part of that weight."]}, "run_times": {"this_property": ["Our DFT code, r²SCAN single point with density of states, 2 runs (4 atoms, 648 k-points, 4,046-point k-mesh for the density of states): 19 to 24 s each on 16 vCPUs (AMD EPYC).", "Of these, the runs added for the analysis of the shells (methods run: r²SCAN) used 5.1 vCPU-minutes.", "Of these, the runs added for the analysis of the Fermi level (methods run: r²SCAN) used 6.4 vCPU-minutes.", "A calculation may also rest on runs that weren't added for it."]}}